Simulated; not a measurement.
{"formula": "La3CuSnSe7", "space_group": "P6_3", "property": "surface energy and band edges", "of": {"face": "(1 0 -1 1)", "terminations": ["Se (out of LaSe), with Se at 0.29 Å and Cu at 0.87 Å beneath it as cut", "Se, with La (out of LaSe) at 0.65 Å and SnSe at 1.22 Å beneath it as cut"]}, "method": {"name": "r²SCAN+rVV10 on a slab", "program": "dft"}, "notes": ["The cut isn't flat, but goes round some atoms.", "The cut breaks 11.6 La–Se (2.96 to 3.45 Å) and 0.8 Sn–Se (2.49 Å) bonds per nm², besides 0.8 La–Cu (3.34 Å) contacts, for the two new faces together.", "The slab's two sides differ, so its energy and stress are their means, and any pair of numbers is in the order of the terminations.", "The slab is bare and stoichiometric. A learned potential (PET-OMat) chose its cut.", "The values leave out spin–orbit coupling.", "The remaining notes are on the crystal's structure and ground state.", "r²SCAN+rVV10 puts Cu's and Ag's filled d levels too high, so such a compound's gap is typically 0.6 to 1.1 eV too narrow, and can close."], "caution": "Some of these results are doubtful; see the notes after them.", "structure": {"cell": {"a": 10.719, "c": 6.313}, "sites": [["La", "6c", 0.1372, 0.3561, 0], ["Cu", "2a", 0, 0, 0.4624], ["Sn", "2b", "1/3", "2/3", 0.5805], ["Se", "2b", "1/3", "2/3", 0.1865], ["Se", "6c", 0.0858, 0.5702, 0.7452], ["Se", "6c", 0.099, 0.2532, 0.475]], "relaxed_in": "r²SCAN+rVV10", "starting_structure": "a calculated one from the Materials Project", "slab": {"atoms": 72, "thickness_A": 15.7, "surface_cell": {"a": 10.72, "b": 12.44, "gamma": 64.5}}}, "values": {"mean_surface_energy_J_per_m2": null, "ionisation_energy_eV": null, "electron_affinity_eV": null}, "ground_state": {"method": "r²SCAN+rVV10", "program": "dft", "energy_above_hull_meV_per_atom": 0, "magnetic_order": "none"}, "notes_on_the_results": {"notes": ["As cut, the slab has an electric field inside, from a polar cut or from charge that passes between its sides, and it wasn't relaxed. Another termination of this face needn't have one. Such a field tilts a slab's levels, and makes its energy depend on its thickness. So its figures are unreliable, and none is given as a value."], "on_the_method": {"known_error": "None applies, since it gives no value."}}, "run_times": {"this_property": ["The learned potential PET-OMat, first guess at the structure, which DFT may not use (24 atoms): 9 s on 4 vCPUs (AMD EPYC).", "The learned potential PET-OMat, screening and relaxations of candidate slabs, 4 runs (at most 128 atoms): from 1.7 min (1 face) to 11 min (14 faces) on 16 vCPUs, summing to 16 min.", "r²SCAN+rVV10 relaxation in a fixed cell, 11 runs (cell with vacuum): from 39 s (48 atoms, 4 k-points, 5 steps) to 13 min (144 atoms, 6 k-points, 8 steps) on 16 vCPUs (AMD EPYC), summing to 39 min.", "r²SCAN+rVV10 single point, 31 runs: from 20 s (48 atoms, 4 k-points, cell with vacuum) to 6.2 min (72 atoms, 30 k-points, cell with vacuum) on 16 vCPUs (AMD EPYC), summing to 68 min.", "r²SCAN+rVV10 single point, 3 runs (24 atoms): from 23 s (16 k-points) to 50 s (20 k-points) on 4 vCPUs (AMD EPYC), summing to 1.9 min.", "r²SCAN+rVV10 single point, 3 runs (144 atoms, 18 k-points, cell with vacuum): 6.4 to 16 min each on 32 vCPUs, summing to 35 min.", "r²SCAN+rVV10 single point with band energies, 4 runs (cell with vacuum): from 2.4 min (72 atoms, 8 k-points, bands at 14 k-points) to 14 min (144 atoms, 6 k-points, bands at 10 k-points) on 16 vCPUs (AMD EPYC), summing to 32 min.", "r²SCAN+rVV10 single point with band energies, 2 runs (24 atoms, bands at 1 k-point): 24 s (16 k-points) and 41 s (36 k-points) on 4 vCPUs (AMD EPYC).", "HSE06 single point with band energies (24 atoms, 36 k-points, bands at 3 k-points): 91 s on 32 vCPUs (AMD EPYC).", "HSE06 single point, 4 runs (cell with vacuum): from 2.1 min (48 atoms, 4 k-points) to 8.4 min (96 atoms, 2 k-points) on 16 vCPUs (AMD EPYC), summing to 16 min.", "Together these used 65 vCPU-hours.", "These runs were for 8 cuts of its faces together."]}}